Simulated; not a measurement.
{"formula": "C24H34O6", "space_group": "C2", "property": "effective masses", "method": {"name": "r²SCAN+rVV10 without spin–orbit coupling or phonons, as the bare bands' conductivity masses, averaged over each edge's carriers at 300 K", "program": "The DFT code and BoltzTraP2 26.3.1"}, "notes": ["A carrier's mass is the harmonic mean over directions.", "The distance to the next band is the least at one k-point, among the states within 0.1 eV of the edge.", "A density-of-states mass gives the effective density of states at 300 K, and can lie under the conductivity mass where a band isn't parabolic.", "Values are capped at 50 mₑ. A heavier mass is only rough, and the interpolation's noise can make it far too light.", "Coordinates of k are in the reciprocal axes of the conventional cell.", "The remaining notes are on the crystal's structure and ground state.", "In a crystal of molecules, the gap in r²SCAN+rVV10 was typically 35 to 45% narrower than by G₀W₀ in our tests."], "values": {"electron_mass_mₑ": 5.6, "electron_masses_by_direction_mₑ": {"along b": 2.2, "at 12° from the normal to the ab plane": 17, "at 12° from a": "over 50"}, "electron_density_of_states_mass_mₑ": 5.7, "effective_density_of_conduction_states_at_300_K_per_cm3": 3.4e+20, "conduction_bottom_at": "Γ", "distance_to_the_next_conduction_band_eV": 0.02, "hole_mass_mₑ": 35, "hole_masses_by_direction_mₑ": {"along b": 15, "at 23° from the normal to the ab plane": "over 50", "at 3° from [10−1]": "over 50"}, "hole_density_of_states_mass_mₑ": 17, "effective_density_of_valence_states_at_300_K_per_cm3": 1.8e+21, "valence_top_at": "near k = (0.78, 0.41, −0.5)", "distance_to_the_next_valence_band_eV": 0.0}, "structure": {"cell": {"a": 21.9, "b": 5.231, "c": 10.702, "beta": 116.99}, "sites": [["C", "4c", 0.0395, 0.0113, 0.0344], ["C", "4c", 0.0664, 0.0456, 0.9274], ["C", "4c", 0.0724, 0.3184, 0.7622], ["C", "4c", 0.0709, 0.7673, 0.1197], ["C", "4c", 0.1076, 0.5, 0.4721], ["C", "4c", 0.1476, 0.779, 0.2062], ["C", "4c", 0.1788, 0.9605, 0.3111], ["C", "4c", 0.1894, 0.6036, 0.1817], ["C", "4c", 0.2089, 0.298, 0.6361], ["C", "4c", 0.2245, 0.7718, 0.8712], ["C", "4c", 0.2499, 0.9709, 0.3892], ["C", "4c", 0.2397, 0.1102, 0.7406], ["H", "4c", 0.0611, 0.5133, 0.7217], ["H", "4c", 0.0475, 0.8922, 0.8481], ["H", "4c", 0.049, 0.1823, 0.675], ["H", "4c", 0.047, 0.7305, 0.1882], ["H", "4c", 0.057, 0.1759, 0.1054], ["H", "4c", 0.058, 0.6043, 0.0483], ["H", "4c", 0.0528, 0.4715, 0.4326], ["H", "4c", 0.1227, 0.0314, 0.9798], ["H", "4c", 0.1279, 0.287, 0.8104], ["H", "4c", 0.1206, 0.4942, 0.3848], ["H", "4c", 0.1229, 0.6854, 0.5248], ["H", "4c", 0.1478, 0.0966, 0.3338], ["H", "4c", 0.1652, 0.4602, 0.1008], ["H", "4c", 0.1812, 0.6713, 0.8716], ["H", "4c", 0.2273, 0.6158, 0.5307], ["H", "4c", 0.2416, 0.1357, 0.1443], ["H", "4c", 0.2473, 0.3699, 0.0284], ["O", "4c", 0.0467, 0.2869, 0.8607], ["O", "4c", 0.1393, 0.2956, 0.5676], ["O", "4c", 0.1958, 0.9481, 0.7585]], "relaxed_in": "r²SCAN+rVV10", "starting_structure": "a measured one from the Crystallography Open Database"}, "ground_state": {"method": "r²SCAN+rVV10", "program": "dft", "energy_above_hull_meV_per_atom": 192, "magnetic_order": "none"}, "notes_on_the_results": {"notes": ["Electrons, whose edge lies at Γ: 2.18 mₑ along b, 16.8 at 12° from the normal to the ab plane and 60 at 12° from a, with a harmonic mean of 5.61. Their density-of-states mass, with all bands and valleys, is 5.71 mₑ. At the edge's own wavevector, the next band lies 0.05 eV higher. Among the states within 0.1 eV of the edge, that vertical distance falls to about 0.02 eV.", "Holes, whose edge lies at a point near k = (0.78, 0.41, −0.5): 15.1 mₑ along b, 68 at 23° from the normal to the ab plane and 260 at 3° from [10−1], with a harmonic mean of 35.3. Their density-of-states mass, with all bands and valleys, is 17.4 mₑ. At the edge's own wavevector, the next band lies 0.04 eV lower. Among the states within 0.1 eV of the edge, that vertical distance falls to zero.", "The remaining notes are on the crystal's structure and ground state.", "Its volume ends 8% smaller than in the measured structure from which it began. The calculation leaves out thermal and zero-point expansion."], "on_the_method": {"known_error": "We have no test on crystals of molecules or on bands as narrow as its electrons' and holes', whose masses depend strongly on the functional, and whose real carriers often hop as small polarons."}}, "run_times": {"this_property": ["r²SCAN+rVV10 single point with band energies, 5 runs (64 atoms, 20 k-points): from 11 s (bands at 1 k-point) to 2.3 min (bands at 320 k-points) on 16 vCPUs (AMD EPYC), summing to 5.2 min.", "BoltzTraP2, band interpolation and Boltzmann transport (64 atoms, 6 bands, 133 irreducible k-points): 4 s on 4 vCPUs (AMD EPYC).", "Together these used 83 vCPU-minutes."]}}